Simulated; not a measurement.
{"formula": "Rb4LiCe3Te8", "space_group": "R-3m", "property": "relaxed structure and formation energy", "method": {"name": "r²SCAN+rVV10", "program": "dft", "known_error": "On compounds with a large volume per atom in our tests, it missed measured formation enthalpies by 0.06 eV per atom and volumes by 1.7% on average. Its competing phases and elements may have used any of our builds. Put on one zero, their energies agreed within 0.13 meV per atom in nine of ten, but about one magnetic run in fifty ended in another state."}, "notes": ["A learned potential took the relaxation's first steps, and DFT finished it. No distortion of lower symmetry was looked for, except any that an order of spins or orbitals brings, so the crystal may be unstable against one.", "The values with spin–orbit coupling rest on a further run, with no atom moved and the spins started along c. All the others leave it out.", "The hull is built from a list of measured and predicted phases of these elements, in the same method. Most of those were relaxed by a learned potential and then loosely by DFT, which in a few left the potential's cell as it was.", "The states at the Fermi level are averaged over about 0.1 eV.", "A label such as Rb1 counts that element's sites, in the structure's order.", "The formation energy is relative to bcc Rb, bcc Li, fcc Ce and trigonal Te.", "Our list of phases has no other structure of this formula, so none was compared.", "r²SCAN leaves the 4f electron of trivalent Ce at the Fermi level, which can make an insulator a metal. A partly filled 4f shell has several states in r²SCAN, and a calculation can end in one that is up to 0.1 eV per atom above the lowest.", "r²SCAN+rVV10 can give a metal moments that are too large, or that the real one lacks, and can choose the wrong order.", "The moment on Ce is the spin alone, without the orbital moment, which opposes the spin and is usually larger."], "structure": {"cell": {"a": 9.16, "c": 25.056}, "sites": [["Rb", "3a", 0, 0, 0], ["Rb", "9e", 0.5, 0, 0], ["Li", "3b", 0, 0, 0.5], ["Ce", "9d", 0.5, 0, 0.5], ["Te", "6c", 0, 0, 0.2355], ["Te", "18h", 0.1647, 0.8353, 0.1004]], "relaxed_in": "r²SCAN+rVV10", "before_relaxation": {"source": "a calculated one from the Alexandria database", "space_group": "R-3m", "cell": {"a": 9.26, "c": 25.316}, "sites": [["Rb", "3a", 0, 0, 0], ["Rb", "9e", 0.5, 0, 0], ["Li", "3b", 0, 0, 0.5], ["Ce", "9d", 0.5, 0, 0.5], ["Te", "6c", 0, 0, 0.2343], ["Te", "18h", 0.1641, 0.8359, 0.1016]]}}, "values": {"formation_energy_eV_per_atom": -1.42, "energy_above_hull_meV_per_atom": 75, "cohesive_energy_eV_per_atom": 3.8, "band_gap_eV": 0.0, "states_at_fermi_level_per_eV_per_atom": 0.7, "unenhanced_sommerfeld_coefficient_mJ_per_K2_per_mol_of_atoms": 1.65, "density_g_per_cm3": 4.9, "volume_Å3_per_atom": 37.93, "magnetic_order": "antiferromagnetic", "kind_of_order_is_decided_in_this_method": true, "net_moment_μB_per_formula_unit": 0.0, "formation_energy_with_spin_orbit_eV_per_atom": -1.421, "band_gap_with_spin_orbit_eV": 0.0, "states_at_fermi_level_with_spin_orbit_per_eV_per_atom": 0.7, "dimensions_of_bonding": 3, "is_polar": false, "nearest_neighbours_Å": {"Ce–Te": 3.11, "Li–Te": 3.15, "Rb–Te": 3.61}, "neighbours": {"Rb1": "6 Te at 3.63 Å [RbTe₆ octahedron, angles 77 to 103°]", "Rb2": "6 Te (2 at 3.61 and 4 at 3.66 Å) [RbTe₆ octahedron, angles 78 to 102°]", "Li": "6 Te at 3.15 Å [LiTe₆ octahedron, angles 85 to 95°]", "Ce": "6 Te (4 at 3.11 and 2 at 3.16 Å) [CeTe₆ octahedron, angles 86 to 94°]", "Te1": "3 Ce at 3.16 Å and 3 Rb at 3.61 Å", "Te2": "2 Ce at 3.11 Å, 1 Li at 3.15 Å and 3 Rb (1 at 3.63 and 2 at 3.66 Å)"}, "lowest_mixture_of_other_formulas": [{"formula": "RbCeTe2", "space_group": "R-3m", "share_of_atoms": 0.75, "formation_energy_eV_per_atom": -1.664, "structure_is_from": "the Materials Project"}, {"formula": "Rb2Te3", "space_group": "Pnma", "share_of_atoms": 0.156, "formation_energy_eV_per_atom": -0.872, "structure_is_from": "the Materials Project"}, {"formula": "Li2Te", "space_group": "Fm-3m", "share_of_atoms": 0.094, "formation_energy_eV_per_atom": -1.178, "structure_is_from": "the Materials Project"}], "energy_above_that_mixture_meV_per_atom": 75}, "notes_on_the_results": {"notes": ["Through its 6 Te, Li shares edges with 6 Ce. Through its 6 Te, Ce shares edges with 2 Li and 4 Ce. That count leaves out Rb.", "In its magnetic order, a distortion shifts atoms by up to 0.03 Å, which is averaged out in the structure that is given. Before that averaging, 1/3 of Ce has 6 Te (4 at 3.08 and 2 at 3.14 Å) and 2/3 has 6 Te (2 at 3.12, 2 at 3.13 and 2 at 3.17 Å).", "Any gap is under 0.05 eV. Its Fermi level lies less than 0.1 eV below a gap of about 0.3 eV, with 2 holes between them for every 32 atoms."]}, "run_times": {"relaxation_and_ground_state": ["The learned potential PET-MAD, first guess at the structure, which DFT may not use (16 atoms): 10 s on 4 vCPUs (Intel Xeon).", "r²SCAN+rVV10 single point, 2 runs (16 atoms, 16 k-points, spin-polarised): 48 s to 4.8 min each on 4 vCPUs (Intel Xeon).", "r²SCAN+rVV10 single point, 3 runs (light settings): from 11 s (16 atoms, 108 k-points) to 3.4 min (16 atoms, 108 k-points, spin-polarised) on 16 vCPUs (Intel Xeon), summing to 6.2 min.", "r²SCAN+rVV10 relaxation, 3 runs (16 atoms, spin-polarised): from 3.6 min to 13 min (both of those: 4×4×4 k-mesh, 5 steps) on 16 vCPUs (Intel Xeon), summing to 23 min.", "r²SCAN+rVV10 relaxation (16 atoms, 432 k-points, spin-polarised, 4 steps): 1.7 h on 32 vCPUs (Intel Xeon).", "r²SCAN+rVV10 single point, 4 runs (spin-polarised, light settings): from 53 s (16 atoms, 108 k-points) to 4.6 min (32 atoms, 49 k-points) on 16 vCPUs (Intel Xeon), summing to 10 min.", "r²SCAN+rVV10 relaxation, 4 runs (spin-polarised): from 2.2 min (16 atoms, 4×4×4 k-mesh, 6 steps) to 8.7 min (16 atoms, 384 k-points, 5 steps) on 16 vCPUs (Intel Xeon), summing to 22 min.", "r²SCAN+rVV10 relaxation, with its SCF unconverged (16 atoms, 432 k-points, spin-polarised): 29 min on 16 vCPUs (Intel Xeon).", "r²SCAN+rVV10 single point with band energies (32 atoms, 216 k-points, bands at 91 k-points, spin-polarised): 9.1 min on 16 vCPUs (AMD EPYC).", "r²SCAN+rVV10 single point with density of states (32 atoms, 18 k-points, 144-point k-mesh for the density of states, spin-polarised): 2.4 min on 16 vCPUs (Intel Xeon).", "r²SCAN+rVV10+SOC single point with density of states (32 atoms, 18 k-points, 144-point k-mesh for the density of states): 6.6 min on 16 vCPUs (Intel Xeon).", "Together these used 85 vCPU-hours."]}}